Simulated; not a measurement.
{"material": "β-Al₀.₇₅In₀.₅Ga₀.₇₅O₃/β-In₀.₂₅Ga₁.₇₅O₃ on β-Ga₂O₃(−201)", "family": "junctions of β-Ga₂O₃'s alloys", "design": {"substrate": "beta-Ga2O3", "face": "-201", "first": "beta-Al0.75In0.5Ga0.75O3", "second": "beta-In0.25Ga1.75O3"}, "junction": "β-Al₀.₇₅In₀.₅Ga₀.₇₅O₃/β-In₀.₂₅Ga₁.₇₅O₃ on β-Ga₂O₃(−201)", "structure": "β-gallia", "substrate": "β-Ga₂O₃", "face": "(−201)", "method": {"program": "dft", "version": "0.2.0 for most permittivities and relaxations of superlattices", "settings": "PAW at 520 eV. Each layer is relaxed in r²SCAN as a strained bulk crystal. Its band edges are those of a dielectric-dependent hybrid, which is PBE0 with its share of exact exchange set once to the inverse of the layer's electronic permittivity in r²SCAN. r²SCAN adds the shifts from a finer k-mesh and from spin–orbit coupling. The potentials at the atoms of an r²SCAN superlattice line up the two layers, whose middles are held while the interfaces relax, and the barriers are the mean of its two interfaces'."}, "check_against_measurements": {"summary": "The barrier for electrons was compared with 10 measured junctions of β-(Al,Ga)₂O₃ on β-Ga₂O₃ (Bhuiyan et al., 2020, 2021 and 2023; Wakabayashi et al., 2018), each a valence offset from photoemission plus measured gaps, with up to 52% Al, which was rounded to eighths. Its mean error was 0.07 eV in a value and 0.12 eV in a change between two junctions, but nine of the ten come from one laboratory and are uncertain by 0.15 to 0.2 eV, and four are on (100), which isn't offered here since its calculated value depends by up to 0.2 eV on where the alloy's cell is cut. The barrier for holes, on which the type of alignment rests, failed its check, and the face's effect, alloys with In or more Al, other substrates and the gaps are unchecked.", "properties": {"barrier for electrons": {"bar": "met", "least_change_taken_as_resolved": "0.2 eV"}}, "failed": {"barrier for holes": "an error in a change of 0.133 eV, against a bar of 0.06 and 0.125 for predicting no change"}}, "warnings": "An alloy is one small ordered cell, the interfaces are undoped, and the atoms don't vibrate. Whether a layer could be grown, or would relax its strain, separate or take another structure, is untested.", "definitions": "The barrier for electrons is the second layer's conduction edge less the first's, and that for holes is the first's valence edge less the second's. Of the four methods, the last is the result, and the only one that the check against measurements speaks of. The substrate only sets the lattice in the plane. Strain is positive under tension, against a lattice that in an alloy is interpolated linearly between calculated ones.", "barriers_from_the_first_layer_into_the_second_eV": {"r²SCAN": {"electrons": -0.245, "holes": 0.292}, "HSE06": {"electrons": -0.181, "holes": 0.285}, "dielectric-dependent hybrid": {"electrons": -0.247, "holes": 0.15}, "that hybrid with spin–orbit coupling": {"electrons": -0.247, "holes": 0.149}}, "calculated_alignment": "staggered (type II)", "layers": [{"material": "β-Al₀.₇₅In₀.₅Ga₀.₇₅O₃", "is_an_ordered_model_of_an_alloy": true, "strains_along_the_cell_vectors_in_the_plane_percent": [-2.07, -1.46], "principal_strains_in_the_plane_percent": [-2.07, -1.46], "strain_along_the_growth_percent": 1.88, "mean_bonds_A": {"In–O": 2.128, "Al–O": 1.963, "Al–O in tetrahedra": 1.797, "Ga–O in tetrahedra": 1.835}, "electronic_permittivity_r2scan": 3.53, "share_of_exact_exchange": 0.283, "orbitals_of_the_edges_r2scan": {"valence": {"O 2p": 0.971, "Al 3p": 0.011}, "conduction": {"O 2s": 0.271, "O 2p": 0.115, "In 5s": 0.23, "In 5p": 0.02, "Al 3s": 0.089, "Al 3p": 0.005, "Ga 4s": 0.263, "Ga 4p": 0.007}}, "gap_eV": {"r²SCAN": 2.822, "HSE06": 3.907, "dielectric-dependent hybrid": 4.968, "that hybrid with spin–orbit coupling": 4.969}, "structure_before_relaxing_A": {"symbols": ["O", "O", "O", "O", "O", "O", "O", "O", "O", "O", "O", "O", "In", "Al", "In", "Al", "Al", "Ga", "Ga", "Ga"], "cell": [[14.736743, 0.0, 0.0], [0.0, 3.039, 0.0], [3.493066, 0.0, 4.76209]], "positions": [[3.307452, 0.0, 1.033373], [10.675824, 1.5195, 1.033373], [13.073655, 0.0, 1.04766], [5.705284, 1.5195, 1.04766], [8.235087, 0.0, 1.261954], [15.603459, 1.5195, 1.261954], [9.994722, 0.0, 3.500136], [2.626351, 1.5195, 3.500136], [5.156154, 0.0, 3.71443], [12.524526, 1.5195, 3.71443], [14.922358, 0.0, 3.728716], [7.553986, 1.5195, 3.728716], [5.031451, 0.0, 0.028573], [12.399823, 1.5195, 0.028573], [13.198358, 0.0, 4.733517], [5.829987, 1.5195, 4.733517], [14.755267, 0.0, 1.833405], [7.386895, 1.5195, 1.833405], [3.474543, 0.0, 2.928685], [10.842914, 1.5195, 2.928685]]}, "structure_after_relaxing_A": {"symbols": ["O", "O", "O", "O", "O", "O", "O", "O", "O", "O", "O", "O", "In", "Al", "In", "Al", "Al", "Ga", "Ga", "Ga"], "cell": [[14.736743, 0.0, 0.0], [0.0, 3.039, 0.0], [3.438924, 0.0, 4.799761]], "positions": [[3.089335, 0.0, 1.100746], [10.900705, 1.5195, 0.989196], [13.217814, 0.0, 0.923237], [5.623313, 1.5195, 1.286931], [8.135733, 0.0, 1.349342], [15.516596, 1.5195, 1.304509], [10.026063, 0.0, 3.420957], [2.610803, 1.5195, 3.532904], [5.0115, -0.0, 3.914418], [12.531622, 1.5195, 3.52075], [15.066749, -0.0, 3.648395], [7.290497, 1.5195, 3.801365], [4.980362, 0.0, 0.026144], [12.569222, 1.5195, -0.038814], [13.206, 0.0, 4.752281], [5.606332, 1.5195, 4.8824], [14.766999, -0.0, 1.838997], [7.291185, 1.5195, 1.963509], [3.436348, -0.0, 2.952761], [10.879495, 1.5195, 2.827583]]}}, {"material": "β-In₀.₂₅Ga₁.₇₅O₃", "is_an_ordered_model_of_an_alloy": true, "strains_along_the_cell_vectors_in_the_plane_percent": [-1.73, -1.52], "principal_strains_in_the_plane_percent": [-1.73, -1.52], "strain_along_the_growth_percent": 1.47, "mean_bonds_A": {"In–O": 2.131, "Ga–O": 1.998, "Ga–O in tetrahedra": 1.841}, "electronic_permittivity_r2scan": 3.8, "share_of_exact_exchange": 0.263, "orbitals_of_the_edges_r2scan": {"valence": {"O 2p": 0.982, "Ga 4p": 0.005, "Ga 3d": 0.007}, "conduction": {"O 2s": 0.312, "O 2p": 0.015, "In 5s": 0.106, "Ga 4s": 0.551, "Ga 4p": 0.015}}, "gap_eV": {"r²SCAN": 2.869, "HSE06": 4.012, "dielectric-dependent hybrid": 4.871, "that hybrid with spin–orbit coupling": 4.871}, "structure_before_relaxing_A": {"symbols": ["O", "O", "O", "O", "O", "O", "O", "O", "O", "O", "O", "O", "In", "Ga", "Ga", "Ga", "Ga", "Ga", "Ga", "Ga"], "cell": [[14.736743, 0.0, 0.0], [0.0, 3.039, 0.0], [3.49554, 0.0, 4.776452]], "positions": [[3.307989, 0.0, 1.03649], [10.67636, 1.5195, 1.03649], [13.0742, 0.0, 1.050819], [5.705828, 1.5195, 1.050819], [8.235743, 0.0, 1.26576], [15.604115, 1.5195, 1.26576], [9.99654, 0.0, 3.510692], [2.628169, 1.5195, 3.510692], [5.158084, 0.0, 3.725632], [12.526455, 1.5195, 3.725632], [14.924294, 0.0, 3.739962], [7.555923, 1.5195, 3.739962], [5.031466, 0.0, 0.028659], [12.399838, 1.5195, 0.028659], [13.200817, 0.0, 4.747793], [5.832445, 1.5195, 4.747793], [14.756219, 0.0, 1.838934], [7.387848, 1.5195, 1.838934], [3.476064, 0.0, 2.937518], [10.844436, 1.5195, 2.937518]]}, "structure_after_relaxing_A": {"symbols": ["O", "O", "O", "O", "O", "O", "O", "O", "O", "O", "O", "O", "In", "Ga", "Ga", "Ga", "Ga", "Ga", "Ga", "Ga"], "cell": [[14.736743, 0.0, 0.0], [0.0, 3.039, 0.0], [3.434852, 0.0, 4.799467]], "positions": [[3.158872, 0.0, 1.077768], [10.693523, 1.5195, 0.992275], [13.031119, 0.0, 1.060572], [5.746108, 1.5195, 1.242337], [8.277822, -0.0, 1.256624], [15.507452, 1.5195, 1.295759], [10.113248, -0.0, 3.423525], [2.555837, 1.5195, 3.535228], [5.003913, 0.0, 3.806864], [12.551411, 1.5195, 3.733213], [14.893311, -0.0, 3.752613], [7.410018, 1.5195, 3.72015], [5.070134, -0.0, 0.001222], [12.417858, 1.5195, -0.011127], [13.17319, 0.0, 4.773015], [5.647355, 1.5195, 4.807818], [14.676385, 0.0, 1.891449], [7.440433, 1.5195, 1.869412], [3.389092, -0.0, 2.931362], [10.958874, 1.5195, 2.834595]]}}], "superlattice": {"thicknesses_A": {"β-Al₀.₇₅In₀.₅Ga₀.₇₅O₃": 14.4, "β-In₀.₂₅Ga₁.₇₅O₃": 14.4}, "atoms_held": [1, 4, 7, 10, 13, 16, 19, 22, 25, 28, 31, 34, 37, 40, 43, 46, 49, 52, 55, 58, 61, 64, 67, 70, 73, 76, 79, 82, 85, 88, 91, 94, 97, 100, 103, 106, 109, 112, 115, 118], "structure_before_relaxing_A": {"symbols": ["O", "O", "O", "O", "O", "O", "O", "O", "O", "O", "O", "O", "O", "O", "O", "O", "O", "O", "O", "O", "O", "O", "O", "O", "O", "O", "O", "O", "O", "O", "O", "O", "O", "O", "O", "O", "In", "In", "In", "Al", "Al", "Al", "In", "In", "In", "Al", "Al", "Al", "Al", "Al", "Al", "Ga", "Ga", "Ga", "Ga", "Ga", "Ga", "Ga", "Ga", "Ga", "O", "O", "O", "O", "O", "O", "O", "O", "O", "O", "O", "O", "O", "O", "O", "O", "O", "O", "O", "O", "O", "O", "O", "O", "O", "O", "O", "O", "O", "O", "O", "O", "O", "O", "O", "O", "In", "In", "In", "Ga", "Ga", "Ga", "Ga", "Ga", "Ga", "Ga", "Ga", "Ga", "Ga", "Ga", "Ga", "Ga", "Ga", "Ga", "Ga", "Ga", "Ga", "Ga", "Ga", "Ga"], "cell": [[14.736743, 0.0, 0.0], [0.0, 3.039, 0.0], [5.884585, 0.0, 28.797684]], "positions": [[3.089335, 0.0, 1.100746], [6.528259, 0.0, 5.900507], [9.967183, 0.0, 10.700268], [10.900705, 1.5195, 0.989196], [14.339629, 1.5195, 5.788957], [3.04181, 1.5195, 10.588718], [13.217814, 0.0, 0.923237], [1.919995, 0.0, 5.722998], [5.358919, 0.0, 10.522759], [5.623313, 1.5195, 1.286931], [9.062237, 1.5195, 6.086692], [12.501161, 1.5195, 10.886453], [8.135733, 0.0, 1.349342], [11.574657, 0.0, 6.149103], [15.013581, 0.0, 10.948864], [0.779853, 1.5195, 1.304509], [4.218777, 1.5195, 6.10427], [7.657701, 1.5195, 10.904031], [10.026063, 0.0, 3.420957], [13.464987, 0.0, 8.220718], [16.903911, 0.0, 13.020479], [2.610803, 1.5195, 3.532904], [6.049727, 1.5195, 8.332665], [9.488651, 1.5195, 13.132426], [5.0115, 0.0, 3.914418], [8.450424, 0.0, 8.714179], [11.889348, 0.0, 13.51394], [12.531622, 1.5195, 3.52075], [15.970546, 1.5195, 8.320511], [4.672727, 1.5195, 13.120272], [15.066749, 0.0, 3.648395], [3.76893, 0.0, 8.448156], [7.207854, 0.0, 13.247917], [7.290497, 1.5195, 3.801365], [10.729421, 1.5195, 8.601126], [14.168345, 1.5195, 13.400887], [4.980362, 0.0, 0.026144], [8.419286, 0.0, 4.825905], [11.85821, 0.0, 9.625666], [18.453807, 1.5195, 28.75887], [1.271403, 1.5195, 4.760947], [4.710327, 1.5195, 9.560708], [13.206, 0.0, 4.752281], [16.644924, 0.0, 9.552042], [5.347105, 0.0, 14.351803], [5.606332, 1.5195, 4.8824], [9.045256, 1.5195, 9.682161], [12.48418, 1.5195, 14.481922], [14.766999, 0.0, 1.838997], [3.46918, 0.0, 6.638758], [6.908104, 0.0, 11.438519], [7.291185, 1.5195, 1.963509], [10.730109, 1.5195, 6.76327], [14.169033, 1.5195, 11.563031], [3.436348, 0.0, 2.952761], [6.875272, 0.0, 7.752522], [10.314196, 0.0, 12.552283], [10.879495, 1.5195, 2.827583], [14.318419, 1.5195, 7.627344], [3.0206, 1.5195, 12.427105], [13.475644, 0.0, 15.477051], [16.910496, 0.0, 20.276518], [5.608605, 0.0, 25.075985], [6.273552, 1.5195, 15.391558], [9.708404, 1.5195, 20.191025], [13.143256, 1.5195, 24.990492], [8.611148, 0.0, 15.459855], [12.046, 0.0, 20.259322], [15.480852, 0.0, 25.058789], [16.06288, 1.5195, 15.64162], [4.760989, 1.5195, 20.441087], [8.195841, 1.5195, 25.240554], [3.857851, 0.0, 15.655907], [7.292703, 0.0, 20.455374], [10.727555, 0.0, 25.254841], [11.087481, 1.5195, 15.695042], [14.522333, 1.5195, 20.494509], [17.957185, 1.5195, 25.293976], [5.693277, 0.0, 17.822808], [9.128129, 0.0, 22.622275], [12.562981, 0.0, 27.421742], [12.872609, 1.5195, 17.934511], [16.307461, 1.5195, 22.733978], [19.742313, 1.5195, 27.533445], [15.320685, 0.0, 18.206147], [18.755537, 0.0, 23.005614], [7.453646, 0.0, 27.805081], [8.13144, 1.5195, 18.132496], [11.566292, 1.5195, 22.931963], [15.001144, 1.5195, 27.73143], [10.47334, 0.0, 18.151896], [13.908192, 0.0, 22.951363], [17.343044, 0.0, 27.75083], [17.72679, 1.5195, 18.119433], [6.424899, 1.5195, 22.9189], [9.859751, 1.5195, 27.718367], [15.386906, 0.0, 14.400505], [4.085015, 0.0, 19.199972], [7.519867, 0.0, 23.999439], [7.997887, 1.5195, 14.388156], [11.432739, 1.5195, 19.187623], [14.867591, 1.5195, 23.98709], [8.753219, 0.0, 19.172298], [12.188071, 0.0, 23.971765], [15.622923, 0.0, 28.771232], [15.964127, 1.5195, 19.207101], [19.398979, 1.5195, 24.006568], [2.212503, 1.5195, 0.008351], [10.256414, 0.0, 16.290732], [13.691266, 0.0, 21.090199], [17.126118, 0.0, 25.889666], [17.757205, 1.5195, 16.268695], [6.455314, 1.5195, 21.068162], [9.890166, 1.5195, 25.867629], [13.705864, 0.0, 17.330645], [17.140716, 0.0, 22.130112], [5.838825, 0.0, 26.929579], [6.538903, 1.5195, 17.233878], [9.973755, 1.5195, 22.033345], [13.408607, 1.5195, 26.832812]]}, "structure_after_relaxing_A": {"symbols": ["O", "O", "O", "O", "O", "O", "O", "O", "O", "O", "O", "O", "O", "O", "O", "O", "O", "O", "O", "O", "O", "O", "O", "O", "O", "O", "O", "O", "O", "O", "O", "O", "O", "O", "O", "O", "In", "In", "In", "Al", "Al", "Al", "In", "In", "In", "Al", "Al", "Al", "Al", "Al", "Al", "Ga", "Ga", "Ga", "Ga", "Ga", "Ga", "Ga", "Ga", "Ga", "O", "O", "O", "O", "O", "O", "O", "O", "O", "O", "O", "O", "O", "O", "O", "O", "O", "O", "O", "O", "O", "O", "O", "O", "O", "O", "O", "O", "O", "O", "O", "O", "O", "O", "O", "O", "In", "In", "In", "Ga", "Ga", "Ga", "Ga", "Ga", "Ga", "Ga", "Ga", "Ga", "Ga", "Ga", "Ga", "Ga", "Ga", "Ga", "Ga", "Ga", "Ga", "Ga", "Ga", "Ga"], "cell": [[14.736743, 0.0, 0.0], [0.0, 3.039, 0.0], [5.884585, 0.0, 28.797684]], "positions": [[3.159767, 0.0, 1.09129], [6.528259, 0.0, 5.900507], [9.967046, 0.0, 10.687058], [10.772673, 1.5195, 0.964793], [14.339629, 1.5195, 5.788957], [3.040099, 1.5195, 10.580423], [13.150223, 0.0, 0.970211], [1.919995, 0.0, 5.722998], [5.344258, 0.0, 10.505483], [5.749191, 1.5195, 1.246714], [9.062237, 1.5195, 6.086692], [12.485096, 1.5195, 10.892847], [8.314113, 0.0, 1.291863], [11.574657, 0.0, 6.149103], [14.999139, 0.0, 10.934377], [0.723003, 1.5195, 1.322841], [4.218777, 1.5195, 6.10427], [7.653807, 1.5195, 10.895985], [10.052347, 0.0, 3.464117], [13.464987, 0.0, 8.220718], [16.902381, 0.0, 12.993381], [2.605349, 1.5195, 3.519503], [6.049727, 1.5195, 8.332665], [9.544205, 1.5195, 13.11011], [5.010517, 0.0, 3.918163], [8.450424, 0.0, 8.714179], [11.923769, 0.0, 13.4901], [12.524238, 1.5195, 3.49723], [15.970546, 1.5195, 8.320511], [4.677112, 1.5195, 13.114314], [15.061367, 0.0, 3.660665], [3.76893, 0.0, 8.448156], [7.163554, 0.0, 13.205916], [7.321943, 1.5195, 3.752578], [10.729421, 1.5195, 8.601126], [14.184615, 1.5195, 13.393175], [5.057695, 0.0, 0.000299], [8.419286, 0.0, 4.825905], [11.861287, 0.0, 9.612298], [18.362809, 1.5195, 28.824359], [1.271403, 1.5195, 4.760947], [4.697069, 1.5195, 9.541051], [13.189835, 0.0, 4.742486], [16.644924, 0.0, 9.552042], [5.323416, 0.0, 14.368764], [5.611726, 1.5195, 4.865639], [9.045256, 1.5195, 9.682161], [12.516169, 1.5195, 14.451613], [14.71927, 0.0, 1.863056], [3.46918, 0.0, 6.638758], [6.888014, 0.0, 11.400384], [7.436013, 1.5195, 1.890707], [10.730109, 1.5195, 6.76327], [14.162281, 1.5195, 11.554242], [3.442277, 0.0, 2.952951], [6.875272, 0.0, 7.752522], [10.361948, 0.0, 12.517998], [10.854681, 1.5195, 2.805099], [14.318419, 1.5195, 7.627344], [3.029532, 1.5195, 12.417713], [13.413472, 0.0, 15.48518], [16.910496, 0.0, 20.276518], [5.608071, 0.0, 25.088333], [6.414052, 1.5195, 15.424653], [9.708404, 1.5195, 20.191025], [13.150911, 1.5195, 24.99767], [8.692132, 0.0, 15.390053], [12.046, 0.0, 20.259322], [15.49709, 0.0, 25.075878], [15.94196, 1.5195, 15.673927], [4.760989, 1.5195, 20.441087], [8.20852, 1.5195, 25.236404], [3.685407, 0.0, 15.710099], [7.292703, 0.0, 20.455374], [10.738657, 0.0, 25.263094], [11.146838, 1.5195, 15.683904], [14.522333, 1.5195, 20.494509], [17.954886, 1.5195, 25.29397], [5.67388, 0.0, 17.791753], [9.128129, 0.0, 22.622275], [12.579165, 0.0, 27.443426], [12.881772, 1.5195, 17.950164], [16.307461, 1.5195, 22.733978], [19.695046, 1.5195, 27.545385], [15.327207, 0.0, 18.2013], [18.755537, 0.0, 23.005614], [7.425175, 0.0, 27.83465], [8.142771, 1.5195, 18.151595], [11.566292, 1.5195, 22.931963], [15.017896, 1.5195, 27.739966], [10.478416, 0.0, 18.140482], [13.908192, 0.0, 22.951363], [17.399553, 0.0, 27.790136], [17.702751, 1.5195, 18.163799], [6.424899, 1.5195, 22.9189], [9.853738, 1.5195, 27.72228], [15.318413, 0.0, 14.417283], [4.085015, 0.0, 19.199972], [7.516024, 0.0, 24.011774], [8.096843, 1.5195, 14.309538], [11.432739, 1.5195, 19.187623], [14.880919, 1.5195, 24.006006], [8.769067, 0.0, 19.18438], [12.188071, 0.0, 23.971765], [15.66315, 0.0, 28.758095], [15.956045, 1.5195, 19.228337], [19.398979, 1.5195, 24.006568], [2.183405, 1.5195, 0.048696], [10.304337, 0.0, 16.268351], [13.691266, 0.0, 21.090199], [17.148458, 0.0, 25.927468], [17.614062, 1.5195, 16.339701], [6.455314, 1.5195, 21.068162], [9.896905, 1.5195, 25.875051], [13.704833, 0.0, 17.330921], [17.140716, 0.0, 22.130112], [5.803235, 0.0, 26.959026], [6.563688, 1.5195, 17.266328], [9.973755, 1.5195, 22.033345], [13.417865, 1.5195, 26.841997]]}}, "run_times": ["r²SCAN relaxation of a strained layer in the DFT code (20 atoms): 34 s on 16 vCPUs (AMD EPYC).", "r²SCAN bands and permittivity of a strained layer in the DFT code (20 atoms): 53 s on 16 vCPUs (AMD EPYC).", "r²SCAN, HSE06, dielectric-dependent hybrid and spin–orbit levels of a strained layer in the DFT code (20 atoms): 96 s on 16 vCPUs (AMD EPYC).", "r²SCAN relaxation of a strained layer in the DFT code (20 atoms): 43 s on 16 vCPUs (AMD EPYC).", "r²SCAN bands and permittivity of a strained layer in the DFT code (20 atoms): 186 s on 16 vCPUs (AMD EPYC).", "r²SCAN, HSE06, dielectric-dependent hybrid and spin–orbit levels of a strained layer in the DFT code (20 atoms): 80 s on 16 vCPUs (AMD EPYC).", "r²SCAN relaxation of the superlattice (120 atoms): 73 s on 16 vCPUs (AMD EPYC)."]}